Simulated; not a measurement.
{"subject": "Diffusion of one Rh adatom on Ru(10-10)", "series": ["Adatoms on Ru(10-10), in which the adatom changes", "Rh adatoms on metals' hcp (10-10) faces, in which the substrate's metal changes"], "substrate": "The cell has Ru₆₄ and one adatom, in 10.76 × 8.49 Å at 90°, and is 23.3 Å high. It was cut from the hcp crystal (a = 2.691 Å in PBEsol, and r²SCAN+rVV10's c/a of 1.577), with close-packed rows along x, and its lowest 24 atoms are held. The clean slab was relaxed in each semilocal method, also from one random shake, which found nothing lower by over 0.02 eV. No other reconstruction was tried, whatever the real face does.", "method": {"PBEsol": "Plane-wave PAW in the DFT code, with a cutoff of 420 eV (the middle of a smooth one), 3 × 4 k-points shifted off Γ, Gaussian smearing of 0.15 eV extrapolated to zero, and a dipole correction. Sites and saddles were run without spin, unless a test of each found a lower magnetic state. Each site and saddle is converged to 0.03 eV/Å on DFT's own forces, and each saddle's DFT curvature along its path is negative or nearly zero, unless a doubt says otherwise. Forces had an SCF tolerance of 1e-6 eV an atom, which is looser than the default. Each energy had the default, and the program's search for lower electronic states. In a magnetic slab that search keeps the order of the slab's moments.", "r²SCAN+rVV10": "Converged in the same way at its own lattice constant (+0.2%), with a cutoff of 450 eV. Its points began at PBEsol's, and it had no search of its own for other sites or paths.", "RPBE": "Converged in the same way at its own lattice constant (+1.6%), with a cutoff of 420 eV. Its points began at PBEsol's, and it had no search of its own for other sites or paths.", "search": "The learned potential PET-MAD-S v1.6.0, corrected to this case's 20 PBEsol points, proposed the structures. From 10 unlike places it found 1 site and traced 2 paths between sites, and 1 exchange with one surface atom, of which DFT followed the lowest if it came within about 0.6 eV of the hops. Every energy here is DFT's, but which sites a saddle joins, and the stability of each point in other directions, rest on that corrected potential. An exchange that DFT didn't follow can still end far below the adatom's lowest site.", "left_out": "The energies have no zero-point or thermal part, and no spin–orbit coupling. The cell is neutral, and the surface has no defects but those named."}, "known_errors": ["Against 87 measured barriers on flat faces, mostly of metals, r²SCAN+rVV10's median error is 26% (0.08 eV), more often too high than too low, which misses our mark of 20%. Between cases that share an adatom or a substrate and differ by over 0.1 eV, it has the right order in 169 of 186 pairs, with a mean error of 47% of the mean difference. The measurements have errors too, and those of different laboratories sometimes differ severalfold. On the 67 that all three have, the median errors are 25% in r²SCAN+rVV10, 26% in PBEsol and 19% in RPBE.", "Against 26 measured adsorption energies of metal atoms, nearly all on metals, r²SCAN+rVV10's median error is 26% (0.53 eV; always guessing the measured median gives 15%), and it binds too strongly in 21. That misses our mark of 10%.", "A harder search from other starts, begun on another potential, was made for 24 random cases of this sort. It changed none of 31 barriers by over 0.03 eV, and 2 more had a value in only one of the searches. Rearranged structures are only met by chance, and it met one over 0.1 eV below the usual search's lowest in 1 of those cases. In one its lowest site was 1.6 eV (20%) higher.", "In 15 random cases on flat metals, two more layers with a finer k-mesh and more vacuum changed barriers by a mean of 0.01 eV (2% of their mean size) and at most 0.03 eV, and adsorption energies by a mean of 0.04 eV (1% or less of their mean size) and at most 0.14 eV. In 1 case the larger cell gave no barrier. In one more the two cells' lowest sites were unlike structures, 2.8 eV apart.", "In 11 random cases on flat metals, a wider cell changed barriers by a mean of 0.01 eV (3% of their mean size) and at most 0.07 eV, and adsorption energies by a mean of 0.04 eV (1% of their mean size) and at most 0.11 eV. In one more the two cells' lowest sites were unlike structures, 1.1 eV apart."], "meanings": "An adsorption energy is from the clean slab and the free atom, and is negative where the atom binds. A barrier for hopping is the highest saddle on the lowest route that was found from the adatom's lowest site to a copy of it, less that site's energy. A structure counts as rearranged, and not as a site, if an atom of the slab has left its place, or if the adatom lies over 2 Å below where it would touch the slab from above (by covalent radii).", "doubts": ["Some of these results are doubtful; see the notes after them."], "energies_eV": {"barrier for hopping, in the easiest direction": {"PBEsol": 0.487, "r²SCAN+rVV10": 0.513, "RPBE": 0.454}, "barrier for hopping, in any other direction": {"PBEsol": 1.367, "r²SCAN+rVV10": 1.374, "RPBE": 1.137}, "adsorption energy": {"PBEsol": -6.484, "r²SCAN+rVV10": -5.591, "RPBE": -5.014}}, "agreement_between_methods": ["The barrier for hopping spans 0.059 eV among these 3 methods, or 12% of their mean size.", "The adsorption energy spans 1.470 eV among these 3 methods, or 26% of their mean size.", "They agree on the sign of each energy that more than one of them gives."], "rates_per_second": {"about": "At 25, 100, 250 and 400 °C, for crossing one copy of that saddle from the site that its barrier counts from, by transition-state theory with no tunnelling or recrossing. Every method takes PBEsol's prefactors, which treat the adatom alone, on a held slab, as a quantum harmonic oscillator. The prefactors haven't been checked against measurements, and an error of 0.1 eV in a barrier changes a rate 49-fold at 25 °C and 5.6-fold at 400 °C.", "hopping, in the easiest direction": {"prefactor": "6.9e12, 6.9e12, 6.9e12, 6.9e12 (from vibrations of 2.3, 3.3 and 6.2 THz at the site, and 1.1 and 6.5 THz across the saddle)", "PBEsol": "4.1e4, 1.8e6, 1.4e8, 1.6e9", "r²SCAN+rVV10": "1.5e4, 8.2e5, 7.9e7, 9.9e8", "RPBE": "1.5e5, 5.1e6, 2.9e8, 2.7e9", "fastest_over_slowest": "9.9, 6.3, 3.7, 2.8"}, "hopping, in any other direction": {"prefactor": "2.0e12, 2.0e12, 2.0e12, 2.0e12 (from vibrations of 2.3, 3.3 and 6.2 THz at the site, and 3.9 and 6.3 THz across the saddle)", "PBEsol": "1.5e-11, 6.7e-7, 1.3e-1, 1.1e2", "r²SCAN+rVV10": "1.2e-11, 5.4e-7, 1.1e-1, 1.0e2", "RPBE": "1.2e-7, 8.6e-4, 2.2e1, 6.0e3", "fastest_over_slowest": "1.0e4, 1.6e3, 1.9e2, 59"}}, "routes_in_PBEsol": {"barrier for hopping, in the easiest direction": "The route runs along the close-packed rows. On the corrected potential the route has 1 move, of 2.7 Å, and advances by (-2.7, 0.0) Å.", "barrier for hopping, in any other direction": "The route runs across the close-packed rows. On the corrected potential the route has 1 move, of 4.2 Å, and advances by (0.0, 4.2) Å."}, "sites_and_saddles_in_PBEsol": {"lowest site": {"place": "a long bridge, in the trough", "nearest_neighbours_A": "2 Ru at 2.54, 2 Ru at 2.55", "height_over_the_clean_slab's_outermost_atom_A": 1.48, "most_displaced_atom_of_the_slab": "Ru, by 0.04 Å", "adatom's_Bader_charge_e": -0.16, "adatom's_Hirshfeld_moment_muB": 0.0, "change_in_the_work_function_eV": -0.26, "atoms_around_the_adatom_A": "Rh 0.00 0.00 0.00; Ru 1.36 0.00 -2.15; Ru -1.36 0.00 -2.15; Ru 0.00 -2.10 -1.45; Ru 0.00 2.10 -1.45; Ru 2.69 -2.12 -1.46; Ru 2.69 2.13 -1.46; Ru -2.70 -2.12 -1.46; Ru -2.70 2.13 -1.46"}, "saddle of the hop in the easiest direction": {"energy_over_the_lowest_site_eV": 0.487, "place": "a hollow of the trough", "nearest_neighbours_A": "1 Ru at 2.33", "height_over_the_clean_slab's_outermost_atom_A": 1.49, "most_displaced_atom_of_the_slab": "Ru, by 0.18 Å", "adatom's_Bader_charge_e": -0.17, "adatom's_Hirshfeld_moment_muB": 0.0, "change_in_the_work_function_eV": -0.16, "adatom's_rough_share_of_the_motion_along_the_path": 0.98, "atoms_around_the_adatom_A": "Rh 0.00 0.00 0.00; Ru 0.00 0.00 -2.33; Ru 1.30 2.08 -1.44; Ru -1.30 2.08 -1.44; Ru 1.30 -2.08 -1.44; Ru -1.30 -2.08 -1.44; Ru 2.71 0.00 -2.13; Ru -2.72 0.00 -2.13"}, "saddle of the hop in another direction": {"energy_over_the_lowest_site_eV": 1.367, "place": "a short bridge, on a row", "nearest_neighbours_A": "2 Ru at 2.32", "height_over_the_clean_slab's_outermost_atom_A": 1.88, "most_displaced_atom_of_the_slab": "Ru, by 0.20 Å", "adatom's_Bader_charge_e": -0.14, "adatom's_Hirshfeld_moment_muB": 0.0, "change_in_the_work_function_eV": -0.34, "adatom's_rough_share_of_the_motion_along_the_path": 0.96, "atoms_around_the_adatom_A": "Rh 0.00 0.00 0.00; Ru 1.51 0.00 -1.76; Ru -1.51 0.00 -1.76; Ru 0.00 -2.06 -2.50; Ru 0.00 2.06 -2.50; Ru 0.00 0.00 -4.10"}}, "clean_surface": {"work_function_eV": {"PBEsol": 4.86, "r²SCAN+rVV10": 4.87, "RPBE": 4.57}, "top_layer's_d_band_centre_from_the_Fermi_level_eV": {"PBEsol": {"Ru": -1.56}}, "largest_Hirshfeld_moment_of_an_atom_muB": {"PBEsol": 0.0, "r²SCAN+rVV10": 0.99, "RPBE": 0.15}}, "free_atom": {"moment_muB": {"PBEsol": 3.0, "r²SCAN+rVV10": 3.0, "RPBE": 3.0}}, "notes_on_the_results": {"doubts": ["For the clean slab, the program warned in RPBE that it couldn't confirm the electronic state as the lowest.", "The clean slab is magnetic in r²SCAN+rVV10 (up to 0.99 μB on an atom) and RPBE (up to 0.15 μB on an atom), but not in PBEsol. That magnetism may be an error of the functional, which its values then carry."]}, "run_times": ["r²SCAN+rVV10 relaxation of a bulk metal in the DFT code (2 atoms): 12 s on 8 vCPUs (AMD EPYC).", "r²SCAN+rVV10 relaxation of a clean slab (64 atoms): 2,455 s on 16 vCPUs (AMD EPYC).", "PBEsol relaxation of a bulk metal in the DFT code (2 atoms): 8 s on 8 vCPUs (AMD EPYC).", "PBEsol relaxation of a clean slab, 2 runs (64 atoms): 76 to 280 s each on 16 vCPUs (AMD EPYC).", "search for sites and paths on the learned potential PET-MAD-S v1.6.0 (65 atoms): 223 s on 8 vCPUs (AMD EPYC).", "PBEsol single points that steer the search in the DFT code, 3 runs (65 atoms): 115 to 297 s each on 16 vCPUs (AMD EPYC, Intel Xeon).", "search for sites and paths on the learned potential PET-MAD-S v1.6.0, corrected to the DFT points so far, 3 runs (65 atoms): 96 to 286 s each on 8 vCPUs (AMD EPYC, Intel Xeon).", "PBEsol points that settle a minimum, and its search for lower states, in the DFT code (65 atoms): 652 s on 16 vCPUs (Intel Xeon Platinum 8488C).", "PBEsol points that settle a saddle, and its search for lower states, in the DFT code, 3 runs (65 atoms): 651 to 1,524 s each on 16 vCPUs (Intel Xeon, Intel Xeon 6975P-C).", "PBEsol single point of a clean slab, with the search for lower states, in the DFT code (64 atoms): 304 s on 16 vCPUs (AMD EPYC).", "PBEsol states of a free atom in the DFT code (1 atoms): 15 s on 8 vCPUs (AMD EPYC).", "PBEsol single points for the adatom's vibrations in the DFT code, 3 runs (65 atoms): 167 to 512 s each on 16 vCPUs (AMD EPYC, Intel Xeon).", "r²SCAN+rVV10 single point of a clean slab, with the search for lower states, in the DFT code (64 atoms): 448 s on 16 vCPUs (AMD EPYC).", "r²SCAN+rVV10 states of a free atom in the DFT code (1 atoms): 35 s on 8 vCPUs (AMD EPYC).", "r²SCAN+rVV10 points that settle a minimum, and its search for lower states, in the DFT code (65 atoms): 872 s on 16 vCPUs (Intel Xeon 6975P-C).", "r²SCAN+rVV10 points that settle a saddle, and its search for lower states, in the DFT code, 2 runs (65 atoms): 886 to 1,686 s each on 16 vCPUs (AMD EPYC, Intel Xeon 6975P-C).", "RPBE relaxation of a bulk metal in the DFT code (2 atoms): 8 s on 8 vCPUs (AMD EPYC).", "RPBE relaxation of a clean slab, 2 runs (64 atoms): 275 to 700 s each on 16 vCPUs (AMD EPYC).", "RPBE single point of a clean slab, with the search for lower states, in the DFT code (64 atoms): 971 s on 16 vCPUs (AMD EPYC).", "RPBE states of a free atom in the DFT code (1 atoms): 13 s on 8 vCPUs (AMD EPYC).", "RPBE points that settle a minimum, and its search for lower states, in the DFT code (65 atoms): 2,252 s on 16 vCPUs (Intel Xeon).", "RPBE points that settle a saddle, and its search for lower states, in the DFT code, 2 runs (65 atoms): 842 to 1,299 s each on 16 vCPUs (AMD EPYC, Intel Xeon)."]}